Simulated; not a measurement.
{"formula": "La3Pd2Al7", "space_group": "R-3m", "property": "optical response and colour of a metal", "method": {"name": "r²SCAN", "program": "dft", "known_error": "In our tests on 21 metals, its reflectance near 633 nm missed the measured one by 4 percentage points in the median, but by 19 to 28 in copper, TiN and AuAl₂, and in an earlier test by 38 in VN."}, "notes": ["The spectrum is that of independent particles, without local fields or spin–orbit coupling. The free electrons' damping isn't calculated, but taken as 0.1 eV. The transitions between bands are smeared by 0.1 eV, and their lifetimes, which would smooth peaks and dips, are left out.", "A reflectance is a flat surface's at normal incidence, and the colour is that of its mirror reflection in daylight. They and ε are means over polarisations. The film is free-standing and has that mean ε, and the sunlight is AM1.5G. The sphere is far smaller than the wavelength, and a value for a range is a mean over photon energy.", "r²SCAN misplaces the f levels of La, so the transitions from or to them are unreliable.", "The lowest plasmon is taken as the first energy at which ε₁ rises through zero with an ε₂ under 2, or under 5 if that zero is sharp. The strongest peak of energy loss can lie far higher. Over 8 eV ε₁ often grazes zero, so the plasmon can be many eV wide, and another zero could have counted. Its energy hasn't been tested against measurement."], "values": {"unscreened_plasma_energy_of_free_electrons_eV": 3.94, "least_unscreened_plasma_energy_over_polarisations_eV": 3.57, "polarisation_of_plasmon_and_onset": "across c", "lowest_plasmon_eV": 13.36, "interband_onset_eV": null, "reflectance_percent": {"450 nm": 61, "550 nm": 58, "633 nm": 59, "650 nm": 58}, "permittivity_at_633_nm": {"ε1": -0.74, "ε2": 26}, "interband_ε2": {"0.5 eV": 63, "0.75 eV": 42, "1 eV": 36, "1.25 eV": 28, "1.5 eV": 25, "2 eV": 26, "3 eV": 13, "5 eV": 8.7}, "plasmonic_quality_−ε1/ε2_at_633_nm": 0.03, "colour_CIELAB": {"L*": 81, "a*": 0, "b*": -1, "C*": 1}, "sunlight_absorbed_by_an_opaque_piece_percent": 39, "daylight_through_a_10_nm_film_percent": 18, "width_of_hyperbolic_range_eV": 0.0, "absorption_of_a_small_sphere_in_water_um2_per_um3": {"400 to 700 nm": 14, "700 to 1350 nm": 5.1}, "mean_interband_ε2_from_800_to_2500_nm": 36}, "structure": {"cell": {"a": 5.641, "c": 26.725}, "sites": [["La", "3a", 0, 0, 0], ["La", "6c", 0, 0, 0.1453], ["Pd", "6c", 0, 0, 0.3365], ["Al", "3b", 0, 0, 0.5], ["Al", "18h", 0.1633, 0.8367, 0.2561]], "relaxed_in": "r²SCAN", "starting_structure": "a calculated one from the Alexandria database"}, "ground_state": {"method": "r²SCAN", "program": "dft", "energy_above_hull_meV_per_atom": 0, "magnetic_order": "none"}, "notes_on_the_results": {"notes": ["The free electrons' plasma energy is 3.94 eV (4.1 across c and 3.6 along c). The plasmon is given for light polarised across c, where the crystal conducts best. That polarisation's ε₁ first rises through zero at 1.49 eV, but with an ε₂ of 25 that is too damped to count as a plasmon. The lowest zero that is sharp, or has little loss, is the plasmon at 13.36 eV.", "For light polarised across c, the ε₂ of the transitions between bands is already over 1 at 0.3 eV, the lowest energy that is looked at, so no onset is given. A clear window, in which it stays under 1 just above the plasmon, is looked for only where the plasmon lies under 5 eV.", "At 633 nm, by axis, ε is 0.16 + 26i across c and −2.5 + 27i along c. Depending on the polarisation, it reflects 58% across c and 60% along c, a contrast of 2 points.", "The absorption of a small sphere of it in water has no strong, clear peak between 0.5 and 5 eV, but rises to 62 μm² per μm³ by 5 eV. The sphere's plasmon needs ε₁ near −3.5 and a small ε₂.", "From 0.85 eV to 0.97 eV, ε₁ is negative for one polarisation and positive for another, and that is the widest of several such stretches. But to count as hyperbolic it has to be larger in size than ε₂ in both, and no such range is 0.05 eV wide. Within that stretch it comes nearest at 0.92 eV, where ε is −13 + 36i across c and 3.3 + 48i along c."]}, "run_times": {"this_property": ["r²SCAN single point with independent-particle optics (12 atoms, 256 k-points, 164 bands, k·p interpolation between the k-points): 1.7 min on 4 vCPUs (AMD EPYC)."]}}